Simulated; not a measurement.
{"formula": "YbZr2Ru3", "space_group": "P4/mmm", "property": "electric field gradients and quadrupole couplings", "method": {"name": "r²SCAN", "program": "dft", "known_error": "In our tests on 74 crystals, none a known magnet or with a U, 83 quadrupole couplings lay typically 10% from the measured ones, but small ones can be far off, and in four salts with nearly degenerate d orbitals Fe's Mössbauer splittings were mostly 1.6 to 3 times too large."}, "notes": ["The gradients are for atoms at rest. Vzz is the tensor's principal value of largest size. A coupling is the size of eQVzz/h, for the isotope's tabulated quadrupole moment Q (Stone, IAEA, INDC(NDS)-0833, 2021). A site's number counts its element's sites in the structure's order.", "Spin–orbit coupling is left out, which can move the gradients at and beside Yb. In our tests it moved some heavy elements' by next to nothing, and Bi's in Bi₂Se₃ by over half.", "The remaining notes are on the crystal's structure and ground state.", "r²SCAN binds trivalent Yb too weakly, by about 0.6 eV for each Yb atom beyond its usual error, and divalent YbCl₂ by 0.4, in our tests against measurement. It also puts Yb's filled 4f levels too high, which narrows the gap of a compound of divalent Yb or closes it.", "r²SCAN can give a metal moments that are too large, or that the real one lacks, and can choose the wrong order."], "caution": "Some of these results are doubtful; see the notes after them.", "structure": {"cell": {"a": 3.272, "c": 9.952}, "sites": [["Yb", "1a", 0, 0, 0], ["Zr", "2g", 0, 0, 0.3339], ["Ru", "1d", 0.5, 0.5, 0.5], ["Ru", "2h", 0.5, 0.5, 0.1829]], "relaxed_in": "r²SCAN", "starting_structure": "a guess, made by putting other elements into another crystal's structure, and relaxing or resizing it with learned potentials"}, "values": {"sites": {"Yb": {"Vzz_1e21_V_per_m2": null}, "Zr": {"Vzz_1e21_V_per_m2": 0.42, "asymmetry": 0.25, "isotope": "91Zr", "quadrupole_coupling_size_MHz": 1.78, "highest_NQR_line_MHz": 0.529}, "Ru1": {"Vzz_1e21_V_per_m2": -1.08, "asymmetry": 0.4, "Vzz_axis": "along c (towards a neighbouring Ru)", "isotope": "101Ru", "quadrupole_coupling_size_MHz": 12.1, "highest_NQR_line_MHz": 3.51}, "Ru2": {"Vzz_1e21_V_per_m2": 1.1, "asymmetry": 0.08, "Vzz_axis": "along c", "isotope": "101Ru", "quadrupole_coupling_size_MHz": 12.3, "highest_NQR_line_MHz": 3.67}}}, "ground_state": {"method": "r²SCAN", "program": "dft", "energy_above_hull_meV_per_atom": 3, "magnetic_order": "antiferromagnetic", "kind_of_order_is_decided_in_this_method": false}, "notes_on_the_results": {"notes": ["In 10²¹ V/m², Vzz comes out as −3.14 (asymmetry 0.06) at Yb. That isn't given as a value, since the f shell may be partly filled, and this calculation can't be relied on for which of its orbitals are filled.", "At Ru1, a coarser mesh of k-points changes the gradient by 14%.", "At Ru2, a coarser mesh of k-points changes the gradient by 18%.", "By Löwdin's projections, Ru1's d orbitals hold 7.44 electrons, and dxy + dx²−y² − (dxz + dyz)/2 − dz² is +0.01, with z along the axis of Vzz; Ru2's d orbitals hold 7.48 electrons, and dxy + dx²−y² − (dxz + dyz)/2 − dz² is 0.00, with z along the axis of Vzz. These counts move charge from anions to cations, so they compare only between sites with like neighbours, and to about 0.03 electron. A positive imbalance makes Vzz more positive, but uneven p orbitals, which aren't counted, often outweigh it.", "At Zr, a coarser mesh of k-points may change the gradient by up to a quarter, or by 0.04 × 10²¹ V/m² where it is small.", "The gradients are those of the magnetic state, whose order, uneven filling of the orbitals or slight distortion can give a site a gradient or an asymmetry that the structure's symmetry forbids. Where it makes a site's atoms differ, the largest is given. Vzz runs from −1.08 to −1.05 at Ru1 and from +1.04 to +1.10 at Ru2. An NQR line leaves out the hyperfine field of that order, which would split it.", "The remaining notes are on the crystal's structure and ground state.", "The magnetic order is undecided, since the lowest states are too close to rank with confidence."]}, "run_times": {"this_property": ["r²SCAN single point with electric field gradients, 2 runs (24 atoms, spin-polarised): 3.6 min (216 k-points) and 5.6 min (450 k-points) on 16 vCPUs (Intel Xeon).", "r²SCAN single point (24 atoms, 216 k-points, spin-polarised): 6.3 min on 16 vCPUs (Intel Xeon).", "Together these used 4.1 vCPU-hours."]}}